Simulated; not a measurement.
{"formula": "NaZn(SO4)F", "space_group": "C2/c", "property": "orbital make-up of the electronic states", "method": {"name": "r²SCAN, with Löwdin's projections of the states", "program": "our DFT code", "known_error": "In our tests on 61 crystals, our DFT code and VASP agreed within 0.05 eV on a centre and 1 point on a share nine times in ten, but another choice of orbitals often changes a share by 10 to 60% of itself, and typically moves a centre by 0.1 eV, or by 0.3 for an early metal's d and 0.7 for a metal's p."}, "notes": ["Our DFT code projects the states on free atoms' orbitals, made orthogonal by Löwdin's method, and our own script averages over energy, so counts and shares are approximate.", "A shell's centre is the mean energy of the middle 80% of its filled states, over all its element's atoms, and its marks are the means around their 10% and 90% points. Its count includes its share of the bonds, so a formally empty shell has one too.", "What a shell has below the lowest energy that is counted, as in the 2s bands of N, O and F, is left out, so its count can be short.", "In our tests against measurement (in arXiv:1505.05245 and arXiv:2007.11150), r²SCAN put the d states of Zn and Cd 1.6 to 3.2 eV too high.", "Energies are from the valence-band top, and states are counted down to −12 eV, or −17 for Zn 3d. A shell may have gaps between its marks, so its centre is a mean and needn't be a level. Weight in a distant band can pull a mark far out, and the centre too.", "The shares of the highest filled and the lowest empty state are means over any states that are degenerate with them. Those within 0.3 eV can differ, since a flatter band nearby can outweigh that state.", "The remaining notes are on the crystal's structure and ground state.", "The gap in r²SCAN is typically 20 to 30% too narrow, by our tests."], "caution": "Some of these results are doubtful; see the notes after them.", "structure": {"cell": {"a": 6.638, "b": 8.617, "c": 7.083, "beta": 114.08}, "sites": [["Na", "4e", 0, 0.3356, 0.25], ["Zn", "4a", 0, 0, 0], ["S", "4e", 0, 0.6799, 0.25], ["O", "8f", 0.1067, 0.2216, 0.6446], ["O", "8f", 0.1654, 0.4218, 0.9054], ["F", "4e", 0, 0.0852, 0.25]], "relaxed_in": "r²SCAN", "starting_structure": "a calculated one from the Materials Project"}, "values": {"filled_shells": {"Zn 3d": {"electrons_per_atom": 10.0, "centre_eV": -3.58, "lower_mark_eV": -5.2, "upper_mark_eV": -1.6}, "S 3p": {"electrons_per_atom": 1.2, "centre_eV": -6.14, "lower_mark_eV": -6.9, "upper_mark_eV": -3.1}, "O 2p": {"electrons_per_atom": 5.0, "centre_eV": -2.87, "lower_mark_eV": -6.9, "upper_mark_eV": -0.3}, "F 2p": {"electrons_per_atom": 5.8, "centre_eV": -3.22, "lower_mark_eV": -5.6, "upper_mark_eV": -1.4}}, "shares_within_0.3_eV_of_the_valence_band_top_percent": {"O 2p": 82, "Zn 3d": 11, "F 2p": 6, "the rest": 1}, "shares_within_0.3_eV_of_the_conduction_band_bottom_percent": {"O 2p": 5, "F 2p": 1, "the rest": 93}, "shares_of_the_highest_filled_state_percent": {"O 2p": 65, "Zn 3d": 19, "F 2p": 15, "the rest": 1}, "shares_of_the_lowest_empty_state_percent": {"O 2p": 3, "F 2p": 1, "the rest": 95}}, "ground_state": {"method": "r²SCAN", "program": "our DFT code", "energy_above_hull_meV_per_atom": 0, "magnetic_order": "none"}, "notes_on_the_results": {"notes": ["The rest of the states lies in shells that aren't named, such as most elements' outer s, or in no orbital, as between the atoms. At the conduction-band bottom it is so large that the named shells are a poor description. Most metals' empty p shells aren't projected on, so their neighbours' counts and shares take in part of that weight."]}, "run_times": {"this_property": ["Our DFT code, r²SCAN single point with density of states (16 atoms, 100 k-points, 1,089-point k-mesh for the density of states): 22 s on 16 vCPUs (AMD EPYC)."]}}